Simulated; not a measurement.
{"formula": "Mg5Rh2", "space_group": "Ibam", "property": "plasma frequency and Fermi velocity", "method": {"name": "r²SCAN", "program": "The DFT code and BoltzTraP2 26.3.1", "known_error": "In our tests on 28 metals, its plasma frequencies missed the measured ones by 13% in the median and were mostly too high, most of all in the magnets Fe and FeSn, at 1.7 and 2.6 times the measured."}, "notes": ["BoltzTraP2 interpolated the bands from 7223 irreducible k-points. The sums over the Fermi surface are at 300 K, without spin–orbit coupling. The plasma frequency is Drude's, unscreened. All electrons are taken to have one mean free path λ, which isn't calculated. Correlations that make electrons heavier are left out."], "structure": {"cell": {"a": 6.698, "b": 12.934, "c": 5.722}, "sites": [["Mg", "4a", 0, 0, 0.25], ["Mg", "8g", 0, 0.232, 0.25], ["Mg", "8j", 0.1541, 0.4177, 0], ["Rh", "8j", 0.2352, 0.6243, 0]], "relaxed_in": "r²SCAN", "starting_structure": "a calculated one from the Alexandria database"}, "values": {"plasma_frequency_eV": 4.9, "rms_fermi_velocity_1e5_m_per_s": 6.68, "resistivity_times_mean_free_path_1e-16_ohm_m2": 14.6, "lowest_plasma_frequency_eV": 4.58, "highest_plasma_frequency_eV": 5.25, "resistivity_times_mean_free_path_along_best_axis_1e-16_ohm_m2": 13.3, "resistivity_times_mean_free_path_along_worst_axis_1e-16_ohm_m2": 16.6}, "ground_state": {"method": "r²SCAN", "program": "dft", "energy_above_hull_meV_per_atom": 49, "magnetic_order": "none"}, "notes_on_the_results": {"notes": ["The plasma frequency is 5.25 eV along a, 4.85 along b and 4.58 along c, with a root mean square of 4.90. On their own k-mesh, these sums have 0.37 states per eV and atom at the Fermi level.", "The resistivity times λ is 13.3 × 10⁻¹⁶ Ω m² along a, 14.3 along b and 16.6 along c, with a harmonic mean of 14.6.", "The remaining notes are on the crystal's structure and ground state.", "Another structure of this formula, a measured one (COD 1523603) in space group P6_3/mmc, lies 39 meV per atom below the crystal."]}, "run_times": {"this_property": ["r²SCAN single point with band energies, 17 runs (14 atoms, 200 k-points): from 12 s (bands at 65 k-points) to 1.7 min (bands at 1,296 k-points) on 16 vCPUs, summing to 11 min.", "BoltzTraP2, band interpolation and Boltzmann transport, 5 runs (14 atoms, 7 bands): from 5 s (65 irreducible k-points) to 40 s (2,592 irreducible k-points) on 4 vCPUs (AMD EPYC), summing to 66 s.", "BoltzTraP2, band interpolation and Boltzmann transport (14 atoms, 7 bands, 7,223 irreducible k-points): 2.6 min on 32 vCPUs (AMD EPYC).", "Together these used 4.3 vCPU-hours."]}}